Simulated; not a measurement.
{"formula": "V2Ni3Ru", "space_group": "Cmmm", "property": "plasma frequency and Fermi velocity", "method": {"name": "r²SCAN", "program": "The DFT code and BoltzTraP2 26.3.1", "known_error": "In our tests on 28 metals, its plasma frequencies missed the measured ones by 13% in the median and were mostly too high, most of all in the magnets Fe and FeSn, at 1.7 and 2.6 times the measured."}, "notes": ["BoltzTraP2 interpolated the bands from 1642 irreducible k-points. The sums over the Fermi surface are at 300 K, without spin–orbit coupling. The plasma frequency is Drude's, unscreened. All electrons are taken to have one mean free path λ, which isn't calculated. Correlations that make electrons heavier are left out.", "These are the figures of the magnetic order that is given, and can change much with that order."], "caution": "The crystal's structure or ground state is in some doubt; see the notes after the results.", "structure": {"cell": {"a": 3.54, "b": 10.712, "c": 3.721}, "sites": [["V", "4i", 0, 0.3386, 0], ["Ni", "2c", 0.5, 0, 0.5], ["Ni", "4j", 0, 0.1692, 0.5], ["Ru", "2a", 0, 0, 0]], "relaxed_in": "r²SCAN", "starting_structure": "a calculated one from the Alexandria database"}, "values": {"plasma_frequency_eV": 3.23, "rms_fermi_velocity_1e5_m_per_s": 2.24, "resistivity_times_mean_free_path_1e-16_ohm_m2": 12.5, "lowest_plasma_frequency_eV": 2.63, "highest_plasma_frequency_eV": 3.72, "resistivity_times_mean_free_path_along_best_axis_1e-16_ohm_m2": 9.48, "resistivity_times_mean_free_path_along_worst_axis_1e-16_ohm_m2": 18.2}, "ground_state": {"method": "r²SCAN", "program": "dft", "energy_above_hull_meV_per_atom": 77, "magnetic_order": "antiferromagnetic"}, "notes_on_the_results": {"notes": ["The plasma frequency is 3.72 eV along c, 3.25 along a and 2.63 along b, with a root mean square of 3.23. On their own k-mesh, these sums have 0.93 states per eV and atom at the Fermi level.", "The resistivity times λ is 9.48 × 10⁻¹⁶ Ω m² along c, 12.6 along a and 18.2 along b, with a harmonic mean of 12.5.", "The remaining notes are on the crystal's structure and ground state.", "DFT often gives a metal weak moments that the real one lacks, so this one's may not be real."]}, "run_times": {"this_property": ["r²SCAN single point with band energies, 11 runs (12 atoms, 768 k-points, spin-polarised): from 29 s (bands at 98 k-points) to 54 s (bands at 320 k-points) on 16 vCPUs, summing to 8.1 min.", "BoltzTraP2, band interpolation and Boltzmann transport, 4 runs (12 atoms, 20 bands): from 5 s (98 irreducible k-points) to 18 s (1,642 irreducible k-points) on 4 vCPUs (AMD EPYC), summing to 37 s.", "Together these used 2.2 vCPU-hours."]}}